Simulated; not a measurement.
{"formula": "NaLiV2O6", "space_group": "C2/c", "property": "effective masses", "method": {"name": "r²SCAN without spin–orbit coupling or phonons, as the bare bands' conductivity masses, averaged over each edge's carriers at 300 K", "program": "The DFT code and BoltzTraP2 26.3.1"}, "notes": ["A carrier's mass is the harmonic mean over directions.", "The distance to the next band is the least at one k-point, among the states within 0.1 eV of the edge.", "Coordinates of k are in the reciprocal axes of the conventional cell.", "The remaining notes are on the crystal's structure and ground state.", "In a chromate or an alkali metal's vanadate, the gap in r²SCAN can be too wide, as four were by 15 to 23% in our tests."], "caution": "Some of these results are doubtful; see the notes after them.", "structure": {"cell": {"a": 10.035, "b": 9.933, "c": 5.757, "beta": 111.75}, "sites": [["Na", "4e", 0, 0.1019, 0.25], ["Li", "4e", 0, 0.7858, 0.25], ["V", "8f", 0.1883, 0.4149, 0.2085], ["O", "8f", 0.1188, 0.2676, 0.0999], ["O", "8f", 0.1341, 0.0929, 0.6809], ["O", "8f", 0.1363, 0.4645, 0.4618]], "relaxed_in": "r²SCAN", "starting_structure": "a calculated one from the Materials Project"}, "values": {"electron_mass_mₑ": 4.1, "electron_masses_by_direction_mₑ": {"along c": 2.0, "along b": 7.2, "normal to the bc plane": 10}, "electron_density_of_states_mass_mₑ": 6.4, "effective_density_of_conduction_states_at_300_K_per_cm3": 4.1e+20, "conduction_bottom_at": "near k = (0.76, 0, −0.23)", "distance_to_the_next_conduction_band_eV": 0.05, "hole_mass_mₑ": 12, "hole_masses_by_direction_mₑ": {"at 12° from the normal to the bc plane": 5.2, "at 12° from c": 32, "along b": 34}, "hole_density_of_states_mass_mₑ": 17, "effective_density_of_valence_states_at_300_K_per_cm3": 1.7e+21, "valence_top_at": "near k = (0.53, 0, 0.37)", "distance_to_the_next_valence_band_eV": 0.0}, "ground_state": {"method": "r²SCAN", "program": "dft", "energy_above_hull_meV_per_atom": 0, "magnetic_order": "none"}, "notes_on_the_results": {"on_the_method": {"known_error": "We have no test on bands as narrow as its electrons' and holes', whose masses depend strongly on the functional, and whose real carriers often hop as small polarons."}}, "run_times": {"this_property": ["r²SCAN single point with band energies, 5 runs (20 atoms, 36 k-points): from 6 s (bands at 66 k-points) to 22 s (bands at 320 k-points) on 16 vCPUs (Intel Xeon), summing to 69 s.", "r²SCAN single point with band energies (20 atoms, 36 k-points, bands at 2 k-points): 15 s on 4 vCPUs (Intel Xeon).", "BoltzTraP2, band interpolation and Boltzmann transport (20 atoms, 11 bands, 431 irreducible k-points): 6 s on 4 vCPUs (AMD EPYC).", "Together these used 20 vCPU-minutes."]}}